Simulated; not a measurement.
{"formula": "NiGa2Cl8", "space_group": "C2/c", "property": "electronic permittivity and Born charges", "method": {"name": "HSE06 perturbation theory, with the ions held, on the structure from r²SCAN+U+rVV10 (U = 2.4 eV on Ni), in its magnetic order", "program": "dft", "known_error": "In our tests of HSE06 on 15 magnetic insulators, beside four in which it gave no value or didn't finish, the electronic permittivity was typically 6% from the measured one, and no crystal's mean error was much over 10%, except in two compounds of Eu, whose values were 20 and 51% too high, but no tested crystal was made of layers or chains."}, "notes": ["The indices and the reflectance, at normal incidence, hold well below the gap and above the vibrations, and the polarisability is by Clausius and Mossotti's relation. A single permittivity is a mean over directions, and the single index and the reflectance follow from the mean electronic permittivity. The principal indices are listed lowest first, and the birefringence is their spread.", "Tensors have x along a and y in the plane of a and b, and a Born tensor is that of the atom at its site's listed position, with a row for each direction of the field. An element's sites are numbered in the structure's order.", "The structure's stability wasn't tested in HSE06.", "The remaining notes are on the crystal's structure and ground state.", "In our tests on five chlorides and bromides, the gap in r²SCAN with a U was up to 1.5 eV too narrow.", "r²SCAN+U+rVV10 can choose the wrong magnetic order, or give one to a crystal that really has none."], "caution": "The crystal's structure or ground state is in some doubt; see the notes after the results.", "values": {"electronic_permittivity": 2.97, "refractive_index": 1.72, "principal_refractive_indices": [1.67, 1.72, 1.777], "birefringence": 0.108, "reflectance_below_the_gap": 0.07, "electronic_polarisability_Å3_per_formula_unit": 25.5, "electronic_permittivity_tensor": [[2.94, 0, -0.18], [0, 2.96, 0], [-0.18, 0, 3.0]], "born_charges_e": [{"site": "Ni", "mean": 1.9, "tensor": [[1.9, 0, -0.27], [0, 1.89, 0], [-0.52, 0, 1.92]]}, {"site": "Ga", "mean": 2.5, "tensor": [[2.37, 0.02, -0.49], [0.26, 2.52, 0.1], [-0.31, 0.48, 2.62]]}, {"site": "Cl1", "mean": -0.82, "tensor": [[-0.65, -0.21, -0.07], [-0.2, -0.68, 0.18], [-0.03, 0.29, -1.12]]}, {"site": "Cl2", "mean": -0.96, "tensor": [[-1.25, -0.41, 0.65], [-0.44, -0.7, 0.21], [0.63, 0.14, -0.92]]}, {"site": "Cl3", "mean": -0.82, "tensor": [[-0.62, 0.37, 0.05], [0.31, -0.9, -0.18], [0.02, -0.21, -0.96]]}, {"site": "Cl4", "mean": -0.85, "tensor": [[-0.79, -0.35, 0], [-0.39, -1.18, -0.08], [-0.05, -0.16, -0.58]]}]}, "structure": {"cell": {"a": 16.853, "b": 7.423, "c": 11.56, "beta": 131.81}, "sites": [["Ni", "4e", 0, -0.0078, 0.25], ["Ga", "8f", 0.0881, 0.2533, 0.5358], ["Cl", "8f", 0.0735, 0.223, 0.1963], ["Cl", "8f", 0.0866, 0.248, 0.725], ["Cl", "8f", 0.1557, 0.0057, 0.5227], ["Cl", "8f", 0.1654, 0.4938, 0.5565]], "relaxed_in": "r²SCAN+U+rVV10 (U = 2.4 eV on Ni)", "starting_structure": "a calculated one from the Materials Project"}, "ground_state": {"method": "r²SCAN+U+rVV10", "program": "dft", "energy_above_hull_meV_per_atom": 0, "magnetic_order": "antiferromagnetic", "kind_of_order_is_decided_in_this_method": false}, "notes_on_the_results": {"notes": ["The remaining notes are on the crystal's structure and ground state.", "The magnetic order is undecided, since the lowest states are too close to rank with confidence."]}, "run_times": {"this_property": ["HSE06 single point (22 atoms, 9 k-points, spin-polarised): 94 s on 16 vCPUs (Intel Xeon).", "HSE06 DFPT permittivity and Born charges with their ground state (22 atoms, 9 k-points, further k-points of its own for the field's response, spin-polarised): 11 min on 32 vCPUs (Intel Xeon).", "Together these used 6.2 vCPU-hours."]}}